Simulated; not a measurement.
{"formula": "La6NbO12", "space_group": "R-3", "property": "relaxed structure and formation energy", "method": {"name": "r²SCAN", "program": "dft", "known_error": "On oxides and halides in our tests, it missed measured formation enthalpies by 0.07 eV per atom and volumes by 1% on average."}, "notes": ["A learned potential took the relaxation's first steps, and DFT finished it. No distortion of lower symmetry was looked for, except any that an order of spins or orbitals brings, so the crystal may be unstable against one.", "The hull is built from a list of measured and predicted phases of these elements, in the same method. Most of those were relaxed by a learned potential and then loosely by DFT, which in a few left the potential's cell as it was.", "In our tests the cohesive energies of 22 transition metals missed by 0.4 eV per atom on average, and a compound carries its elements' errors in proportion.", "The states at the Fermi level are averaged over about 0.1 eV.", "A label such as O1 counts that element's sites, in the structure's order.", "The formation energy is relative to double hcp La, bcc Nb and O₂ molecules.", "Our list of phases has no other structure of this formula, so none was compared.", "Without a U, r²SCAN can turn an insulating oxide or halide with moments into a metal.", "r²SCAN can give a metal moments that are too large, or that the real one lacks, and can choose the wrong order."], "values": {"formation_energy_eV_per_atom": -3.485, "energy_above_hull_meV_per_atom": 51, "cohesive_energy_eV_per_atom": 6.86, "band_gap_eV": 0.0, "states_at_fermi_level_per_eV_per_atom": 0.52, "unenhanced_sommerfeld_coefficient_mJ_per_K2_per_mol_of_atoms": 1.22, "density_g_per_cm3": 6.08, "volume_Å3_per_atom": 16.07, "magnetic_order": "ferromagnetic", "kind_of_order_is_decided_in_this_method": true, "net_moment_μB_per_formula_unit": 1.0, "dimensions_of_bonding": 3, "is_polar": false, "nearest_neighbours_Å": {"Nb–O": 2.02, "La–O": 2.34}, "neighbours": {"La": "7 O at 2.34 to 2.67 Å", "Nb": "6 O at 2.02 Å [NbO₆ octahedron, angles 85 to 95°]", "O1": "4 La at 2.34 to 2.49 Å", "O2": "1 Nb at 2.02 Å and 3 La (1 at 2.49, 1 at 2.55 and 1 at 2.67 Å)"}, "shortest_distances_of_other_pairs_Å": {"La–Nb": 3.72, "La–La": 3.73}, "lowest_mixture_of_other_formulas": [{"formula": "La3NbO7", "space_group": "Pnma", "share_of_atoms": 0.579, "formation_energy_eV_per_atom": -3.578, "structure_is_from": "the Materials Project"}, {"formula": "La2O3", "space_group": "P-3m1", "share_of_atoms": 0.263, "formation_energy_eV_per_atom": -3.683, "structure_is_from": "the Materials Project"}, {"formula": "La2O2(O2)", "space_group": "C2/m", "share_of_atoms": 0.158, "formation_energy_eV_per_atom": -3.141, "structure_is_by_analogy": true}], "energy_above_that_mixture_meV_per_atom": 51}, "structure": {"cell": {"a": 10.327, "c": 9.919}, "sites": [["La", "18f", 0.0528, 0.2604, 0.6536], ["Nb", "3a", 0, 0, 0], ["O", "18f", 0.0392, 0.2275, 0.404], ["O", "18f", 0.0408, 0.184, 0.8936]], "relaxed_in": "r²SCAN", "before_relaxation": {"source": "a calculated one from the Alexandria database", "space_group": "R-3", "cell": {"a": 10.368, "c": 9.96}, "sites": [["La", "18f", 0.052, 0.26, 0.6531], ["Nb", "3a", 0, 0, 0], ["O", "18f", 0.0385, 0.2272, 0.4039], ["O", "18f", 0.04, 0.1856, 0.8929]]}}, "notes_on_the_results": {"notes": ["The relaxed crystal is itself among the listed phases, one from Alexandria.", "Its Fermi level lies less than 0.1 eV below a gap of about 3.9 eV, with 1 hole between them for every 19 atoms."]}, "run_times": {"relaxation_and_ground_state": ["The learned potential PET-MAD, first guess at the structure, which DFT may not use (19 atoms): 11 s on 4 vCPUs (AMD EPYC).", "r²SCAN single point, 2 runs (19 atoms): 9 s (100 k-points, light settings) and 21 s (54 k-points, spin-polarised) on 4 vCPUs (AMD EPYC).", "r²SCAN single point, 8 runs: from 8 s to 2.0 min (both of those: 19 atoms, 100 k-points, spin-polarised, light settings) on 16 vCPUs, summing to 5.6 min.", "r²SCAN relaxation, 2 runs (19 atoms, 162 k-points): 29 s (5 steps) and 1.7 min (spin-polarised, 7 steps) on 16 vCPUs (AMD EPYC).", "r²SCAN single point with band energies, 2 runs (19 atoms, 320 k-points, spin-polarised): 40 s (bands at 41 k-points) and 48 s (bands at 138 k-points) on 16 vCPUs (AMD EPYC).", "Together these used 2.5 vCPU-hours."]}}